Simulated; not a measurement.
{"formula": "Ag5Zn2Sn", "space_group": "I4/mmm", "property": "Mössbauer parameters", "of": {"nucleus": "119Sn"}, "method": {"name": "r²SCAN", "program": "dft", "known_error": "In our tests its isomer shifts missed 27 measured ones by 0.12 mm/s on average, and its splittings were typically a quarter off, and too large for tin(II)."}, "notes": ["The parameters are for atoms at rest. Velocities are for the γ ray of 23.87 keV. The splitting has the sign of eQVzz, for the excited level's tabulated quadrupole moment Q of −132 mb (Stone, IAEA, INDC(NDS)-0833, 2021).", "The isomer shift is against CaSnO₃ or SnO₂, from the density at the nucleus by a straight line that is fitted to the measured shifts of 27 sites. How well it ranks similar crystals hasn't been tested.", "Spin–orbit coupling is left out, which can move the gradients at and beside Sn. In our tests it moved some heavy elements' by next to nothing, and Bi's in Bi₂Se₃ by over half.", "The remaining notes are on the crystal's structure and ground state.", "r²SCAN puts grey tin, the reference for Sn, about 0.1 eV per atom too far below white tin, the metal (against the real difference in Mehl et al., arXiv:2010.07168). So a metal's formation energy can be about 0.1 eV too high for each Sn atom, as our fit to measured intermetallics also finds, with a wide scatter. That changes its energy above the hull only where elemental Sn is a competing phase."], "caution": "The crystal's structure or ground state is in some doubt; see the notes after the results.", "values": {"sites": {"Sn": {"isomer_shift_mm_per_s": 1.94, "quadrupole_splitting_mm_per_s": 0.18, "Vzz_1e21_V_per_m2": -2.17, "asymmetry": 0, "Vzz_axis": "along c (towards a neighbouring Ag)"}}}, "structure": {"cell": {"a": 6.682, "c": 6.232}, "sites": [["Ag", "2a", 0, 0, 0], ["Ag", "8f", 0.25, 0.25, 0.25], ["Zn", "4c", 0, 0.5, 0], ["Sn", "2b", 0, 0, 0.5]], "relaxed_in": "r²SCAN", "starting_structure": "a calculated one from the Alexandria database"}, "ground_state": {"method": "r²SCAN", "program": "dft", "energy_above_hull_meV_per_atom": 95, "magnetic_order": "none"}, "notes_on_the_results": {"notes": ["By Löwdin's projections, Sn's valence shell holds 1.63 s and 3.43 p electrons, of which the p orbital along the axis of Vzz holds 1.14 electrons, and the two across it 1.15 each on average. These counts move charge from anions to cations, so they compare only between sites with like neighbours, and to about 0.03 electron. In our tests an imbalance of under 0.2 electron followed the gradient poorly. In a few test crystals an s electron was worth about +3.6 mm/s of shift, and a p electron −0.4.", "The remaining notes are on the crystal's structure and ground state.", "Started from a learned potential's guess instead, DFT relaxes the crystal into another form, with space group I4/mmm and 17.32 Å³ per atom, which is 11 meV per atom lower, and which the energy above the hull doesn't count."]}, "run_times": {"this_property": ["r²SCAN single point with electric field gradients (8 atoms, 2,916 k-points): 20 s on 16 vCPUs (Intel Xeon).", "r²SCAN single point with electric field gradients (8 atoms, 11×11×11 k-mesh): 34 s on 4 vCPUs (Intel Xeon).", "r²SCAN single point (8 atoms, 9×9×9 k-mesh): 29 s on 4 vCPUs (Intel Xeon).", "Together these used 9.5 vCPU-minutes."]}}